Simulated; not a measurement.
{"fragment": "SiOC(CF3)(CHC(CF3)(O))", "formula": "SiC5HO2F6", "face": "Ir(111)", "about": "Part of a network of reactions for the thermal atomic layer deposition of Ir on itself. The slab was cut from the crystal at rev-vdW-DF2's lattice (a = 3.859 Å), and is 11.1 Å thick, with its lowest 67% of atoms held. In rev-vdW-DF2's tests of this slab with Cl, CO and an adatom, a finer k-mesh than the energies' moved an energy of adsorption by up to 0.02 eV (1.0%), a wider cell (where the site was the same) by 0.05 eV (2.3%), and more held layers by 0.06 eV (2.9%), where the percentages are of those energies' mean size.", "method": "Plane-wave PAW DFT. rev-vdW-DF2 made the structures and vibrations, from starts that learned potentials proposed, and r²SCAN+rVV10, optB88-vdW and RPBE are single points on those structures. optB88-vdW is close kin to rev-vdW-DF2, so their agreement shows little, and RPBE has no dispersion, so it binds large fragments too weakly. A star marks what is adsorbed. Each fragment is alone in its cell on a clean face, where a film that grows is crowded and rough. Energies are electronic, with no zero-point energy unless they say so. The slab is Ir150, with its lowest 100 atoms held, in a cell of 1.61 nm² by 30 Å, with a dipole correction. Its k-mesh is 2×2 shifted for structures and 3×3 shifted for energies, which are extrapolated from a Gaussian smearing of 0.2 eV. Each energy had a search for lower electronic states. rev-vdW-DF2's also tested for a magnet, and the other methods have spin only where it found one. Free molecules and solids were relaxed in rev-vdW-DF2 too, in cells and meshes of their own, and each method has one cutoff for them and the slab. Atoms count as bonded within 1.22 times the sum of their covalent radii plus 0.1 Å, and hollows of different stacking aren't told apart. Wavenumbers are with the slab held still, so by the reduced mass the stretch of a bond to one of its atoms is too low, by up to about half where that atom is much the lighter.", "search": "The learned potential PET-MAD relaxed 112 starts, which were made by docking it at random sites. It then tried 96 changes to the lowest. Another learned potential relaxed 144 more starts. DFT relaxed 4 of the proposed structures.", "known_errors": ["Against 9 binding energies of H, O and small molecules on Ru, Rh and Ir, derived from measurements, the mean absolute error was 0.33 eV (29% of the mean size) in rev-vdW-DF2, 0.49 (43%) in r²SCAN+rVV10, 0.33 (29%) in optB88-vdW and 0.29 (25%) in RPBE. In rev-vdW-DF2, all of them were too strong. RPBE's error is mostly that of NH₃ and two alkanes, which it binds too weakly or not at all. In rev-vdW-DF2, 7 differences between them of over 0.2 eV (0.61 on average) were 25% off, and 100% had the right sign. So rev-vdW-DF2 missed our pass mark (0.2 eV and 25%, with differences under 50% off and 85% right in sign). Trends between faces are barely tested. No measured case had a halogen, a precursor or a large ligand, or was on Mo or a compound.", "A random 75 early fragments were searched again, about three times as hard and from another seed. In rev-vdW-DF2 that found a state over 0.1 eV lower (3% of a mean formation energy) in 6 of them, by at most 0.8 eV. The larger ones among them had had about 50 to 65 starts on PET-MAD, where later ones have 112."], "first_starts_that_became_something_else_on_PET-MAD": {"cyclo[C(CF3)(CHC(CF3)(O))OSi]*": 20, "cyclo[C(CF3)CHC(CF3)OSiO]*": 9, "[F][C]([F])([F])[C]1[CH][C]2([C]([F])([F])[F])[O][Si]2[O]1*": 4, "hfac* + Si*": 4, "others": 6}, "formation_energy_eV": {"reaction": "2 H2O(g) + 5 CH4(g) + SiH4(g) + 6 HF(g) → SiOC(CF3)(CHC(CF3)(O))* + 16.5 H2(g)", "rev-vdW-DF2": 6.62, "r²SCAN+rVV10": 6.71, "optB88-vdW": 6.45, "RPBE": 10.58, "range": "4.13 eV, 54% of their mean size (0.26 eV without RPBE)", "signs": "agree"}, "in_rev-vdW-DF2": {"bonded": "O to 1 Ir; C to 1 Ir (×3); Si to 3 Ir", "bonds_to_the_slab_Å": {"O1–Ir(s)": [2.04], "C2–Ir(s)": [2.24], "C3–Ir(s)": [2.2], "C5–Ir(s)": [2.17], "Si7–Ir(s)": [2.31, 2.32, 2.4]}, "own_bonds_Å": {"O1–C2": 1.34, "C2–C3": 1.44, "C3–C5": 1.51, "C5–O6": 1.47, "O6–Si7": 1.66, "C5–C8": 1.55, "C8–F9": 1.35, "C8–F10": 1.35, "C8–F11": 1.36, "C2–C12": 1.54, "C12–F13": 1.35, "C12–F14": 1.35, "C12–F15": 1.35}, "bader_charge_e": 0.33, "bader_charges_e": {"O1": -0.97, "C2": 0.59, "C3": -0.06, "C5": 0.34, "O6": -1.26, "Si7": 1.82, "C8": 1.77, "F9": -0.63, "F10": -0.64, "F11": -0.61, "C12": 1.76, "F13": -0.61, "F14": -0.64, "F15": -0.63}, "work_function_eV": {"clean": 5.75, "with_it": 5.89}, "d_band_centre_of_the_bonded_atoms_when_clean_eV": -2.13, "largest_move_of_a_slab_atom_Å": 0.3, "wavenumbers_cm-1": "54 57 60 71 76 85 121 151 195 196 231 242 254 281 302 329 358 384 414 459 463 487 512 538 548 597 653 671 692 757 782 851 888 905 990 1064 1075 1093 1102 1107 1170 1198 1264 1370 3053", "poses_and_their_eV_above_it_on_the_structures_mesh": [["O to 1 Ir; C to 1 Ir (×3); Si to 3 Ir", 0.0], ["O to 1 Ir; C to 1 Ir (×3); Si to 3 Ir", 0.12], ["O to 1 Ir; C to 1 Ir; Si to 3 Ir", 0.18]], "structure_Å": "O1 0.00 0.00 2.04; C2 -0.67 1.14 2.25; C3 -0.04 2.43 2.29; H4 -0.59 3.21 2.83; C5 1.45 2.65 2.27; O6 1.67 3.99 2.82; Si7 1.81 5.15 1.64; C8 2.31 1.80 3.24; F9 3.56 2.30 3.32; F10 2.44 0.50 2.91; F11 1.77 1.83 4.48; C12 -1.87 0.94 3.20; F13 -1.40 0.72 4.45; F14 -2.69 2.02 3.24; F15 -2.62 -0.14 2.85; Ir(s) 0.42 -0.16 0.05; Ir(s) -0.94 2.20 0.29; Ir(s) 1.84 2.29 0.17; Ir(s) 0.31 4.58 -0.03; Ir(s) 3.30 4.55 -0.01; Ir(s) 1.79 7.00 0.11"}, "doubts": ["Some of these results are doubtful; see the notes after them."], "notes_on_the_results": {"doubts": ["In DFT 1 of its 4 starts didn't stay whole, and the lowest of those became cyclo[C(CF3)CHC(CF3)OSiO]*, so this minimum may be a high and short-lived one, whose energy is no guide to how strongly the face binds it."]}, "run_times": ["a search for a fragment's poses with the learned potential PET-MAD (165 atoms): 1,277 s on 16 vCPUs (AMD EPYC).", "relaxations with a learned potential, and not DFT (165 atoms): 30 s on one shared H100.", "rev-vdW-DF2 relaxation of a slab, 5 runs (150 to 165 atoms): 177 to 7,697 s each on 16 vCPUs (AMD EPYC, Intel Xeon).", "a run of the DFT code that needed more memory, 2 runs (150 to 165 atoms): 233 to 260 s each on 16 vCPUs (AMD EPYC).", "rev-vdW-DF2 single point on a slab, with a search for lower electronic states, 2 runs (150 to 165 atoms): 962 to 1,800 s each on 32 vCPUs (AMD EPYC, Intel Xeon).", "r²SCAN+rVV10 single point on a slab, with a search for lower electronic states, 2 runs (150 to 165 atoms): 475 to 878 s each on 16 vCPUs (AMD EPYC).", "optB88-vdW single point on a slab, with a search for lower electronic states, 2 runs (150 to 165 atoms): 189 to 1,020 s each on 16 vCPUs (AMD EPYC, Intel Xeon).", "RPBE single point on a slab, with a search for lower electronic states, 2 runs (150 to 165 atoms): 123 to 292 s each on 16 vCPUs (AMD EPYC).", "rev-vdW-DF2 single point on a slab, with a search for lower electronic states (150 atoms): 111 s on 16 vCPUs (AMD EPYC).", "rev-vdW-DF2 force constants of an adsorbate by finite differences in the DFT code, 3 runs (165 atoms): 1,819 to 3,664 s each on 16 vCPUs (AMD EPYC, Intel Xeon)."]}